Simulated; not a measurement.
{"formula": "LaIr4Zn8", "space_group": "I4/mmm", "property": "Mössbauer parameters", "of": {"nucleus": "193Ir"}, "method": {"name": "r²SCAN", "program": "dft", "known_error": "These runs use's own PAW data, which differ from the ground state's."}, "notes": ["Spin–orbit coupling is left out, which can move the gradients at and beside Ir. In our tests it moved some heavy elements' by next to nothing, and Bi's in Bi₂Se₃ by over half."], "structure": {"cell": {"a": 8.589, "c": 5.581}, "sites": [["La", "2a", 0, 0, 0], ["Ir", "8f", 0.25, 0.25, 0.25], ["Zn", "8i", 0.3426, 0, 0], ["Zn", "8j", 0.2694, 0.5, 0]], "relaxed_in": "r²SCAN", "starting_structure": "a calculated one from the Alexandria database"}, "values": {"sites": {"Ir": {"isomer_shift_mm_per_s": -0.24, "quadrupole_splitting_mm_per_s": -4.57, "Vzz_1e21_V_per_m2": -29.3, "asymmetry": 0.26, "Vzz_axis": "towards a neighbouring Ir"}}}, "ground_state": {"method": "r²SCAN", "program": "dft", "energy_above_hull_meV_per_atom": 46, "magnetic_order": "none"}, "notes_on_the_results": {"notes": ["The parameters are for atoms at rest. Velocities are for the γ ray of 73 keV. The splitting has the sign of eQVzz, for the ground level's tabulated quadrupole moment Q of +751 mb (Stone, IAEA, INDC(NDS)-0833, 2021).", "By Löwdin's projections in the DFT code, Ir's d orbitals hold 8.47 electrons, and dxy + dx²−y² − (dxz + dyz)/2 − dz² is +0.10, with z along the axis of Vzz. These counts move charge from anions to cations, so they compare only between sites with like neighbours, and to about 0.03 electron. A positive imbalance makes Vzz more positive, but uneven p orbitals, which aren't counted, often outweigh it.", "The isomer shift is against Ir metal, from the density at the nucleus by a straight line that is fitted to the measured shifts of 7 sites. So few sites make the known error itself unsure, and five of them are complex ions, which we calculated in salts of our own choice."]}, "run_times": {"this_property": ["r²SCAN single point with electric field gradients (13 atoms, 1,215 k-points): 92 s on 4 vCPUs (Intel Xeon).", "r²SCAN single point with electric field gradients on a coarser k-mesh as a check (13 atoms, 500 k-points): 23 s on 4 vCPUs (Intel Xeon).", "r²SCAN single point (13 atoms, 500 k-points): 42 s on 4 vCPUs (AMD EPYC).", "Together these used 10 vCPU-minutes."]}}